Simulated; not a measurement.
{"formula": "C4H3N5", "space_group": "P2_1/c", "property": "orbital make-up of the electronic states", "method": {"name": "r²SCAN+rVV10, with Löwdin's projections of the states", "program": "our DFT code", "known_error": "In our tests on 61 crystals, our DFT code and VASP agreed within 0.05 eV on a centre and 1 point on a share nine times in ten, but another choice of orbitals often changes a share by 10 to 60% of itself, and typically moves a centre by 0.1 eV, or by 0.3 for an early metal's d and 0.7 for a metal's p."}, "notes": ["Our DFT code projects the states on free atoms' orbitals, made orthogonal by Löwdin's method, and our own script averages over energy, so counts and shares are approximate.", "A shell's centre is the mean energy of the middle 80% of its filled states, over all its element's atoms, and its marks are the means around their 10% and 90% points. Its count includes its share of the bonds, so a formally empty shell has one too.", "Energies are from the valence-band top, and states are counted down to −12 eV. A shell may have gaps between its marks, so its centre is a mean and needn't be a level. Weight in a distant band can pull a mark far out, and the centre too.", "The shares of the highest filled and the lowest empty state are means over any states that are degenerate with them. Those within 0.3 eV can differ, since a flatter band nearby can outweigh that state.", "The rest of the states lies in shells that aren't named, such as most elements' outer s, or in no orbital, as between the atoms.", "The remaining notes are on the crystal's structure and ground state.", "In a crystal of molecules, the gap in r²SCAN+rVV10 was typically 35 to 45% narrower than by G₀W₀ in our tests."], "caution": "Some of these results are doubtful; see the notes after them.", "structure": {"cell": {"a": 6.793, "b": 5.462, "c": 13.068, "beta": 99.42}, "sites": [["C", "4e", 0.149, 0.2293, 0.4019], ["C", "4e", 0.214, 0.1306, 0.2446], ["C", "4e", 0.2329, 0.008, 0.4449], ["C", "4e", 0.3096, 0.6544, 0.8826], ["H", "4e", 0.09, 0.1414, 0.9521], ["H", "4e", 0.2386, 0.5293, 0.0265], ["H", "4e", 0.3798, 0.6726, 0.4064], ["N", "4e", 0.1385, 0.207, 0.8038], ["N", "4e", 0.2277, 0.1418, 0.1442], ["N", "4e", 0.2977, 0.5874, 0.782], ["N", "4e", 0.3184, 0.5653, 0.6234], ["N", "4e", 0.3624, 0.7079, 0.704]], "relaxed_in": "r²SCAN+rVV10", "starting_structure": "a measured one from the Crystallography Open Database"}, "values": {"filled_shells": {"C 2p": {"electrons_per_atom": 2.7, "centre_eV": -4.99, "lower_mark_eV": -10.1, "upper_mark_eV": -0.7}, "H 1s": {"electrons_per_atom": 0.7, "centre_eV": -5.7, "lower_mark_eV": -10.5, "upper_mark_eV": -3.0}, "N 2p": {"electrons_per_atom": 3.3, "centre_eV": -3.91, "lower_mark_eV": -10.3, "upper_mark_eV": -0.3}}, "shares_within_0.3_eV_of_the_valence_band_top_percent": {"N 2p": 67, "C 2p": 24, "H 1s": 1, "the rest": 8}, "shares_within_0.3_eV_of_the_conduction_band_bottom_percent": {"C 2p": 56, "N 2p": 40, "the rest": 3}, "shares_of_the_highest_filled_state_percent": {"N 2p": 66, "C 2p": 32, "the rest": 2}, "shares_of_the_lowest_empty_state_percent": {"C 2p": 58, "N 2p": 39, "the rest": 3}}, "ground_state": {"method": "r²SCAN+rVV10", "program": "our DFT code", "energy_above_hull_meV_per_atom": 354, "magnetic_order": "none"}, "notes_on_the_results": {"notes": ["What a shell has below the lowest energy that is counted, as in the 2s bands of N, O and F, is left out, so its count can be short. That limit may run through a band here, so the marks and centres of C 2p, H 1s and N 2p may depend on it.", "The remaining notes are on the crystal's structure and ground state.", "Its volume ends 7% smaller than in the measured structure from which it began. The calculation leaves out thermal and zero-point expansion."]}, "run_times": {"this_property": ["Our DFT code, r²SCAN+rVV10 single point with density of states (48 atoms, 60 k-points, 450-point k-mesh for the density of states): 71 s on 16 vCPUs (AMD EPYC)."]}}